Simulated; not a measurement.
{"formula": "Mg2Pt5Si", "space_group": "Pbam", "property": "relaxed structure and formation energy", "method": {"name": "r²SCAN", "program": "our DFT code", "known_error": "On alloys and other crystals with few anions or none in our tests, it missed measured formation enthalpies by 0.05 eV per atom and volumes by 1.5% on average. Its competing phases and elements may have used any of our builds. Put on one zero, their energies agreed within 0.13 meV per atom in nine of ten, but about one magnetic run in fifty ended in another state."}, "notes": ["A learned potential took the relaxation's first steps, and DFT finished it. No distortion of lower symmetry was looked for, except any that an order of spins or orbitals brings, so the crystal may be unstable against one.", "The values with spin–orbit coupling rest on a further run, with no atom moved. All the others leave it out. In our tests on six compounds, our DFT code and VASP differed by 0.01 eV per atom on average in the coupling's effect on the formation energy.", "The hull is built from a list of measured and predicted phases of these elements, in the same method. Most of those were relaxed by a learned potential and then loosely by DFT, which in a few left the potential's cell as it was.", "In our tests the cohesive energies of 22 transition metals missed by 0.4 eV per atom on average, and a compound carries its elements' errors in proportion.", "The states at the Fermi level are averaged over about 0.1 eV.", "A label such as Pt1 counts that element's sites, in the structure's order.", "The formation energy is relative to hcp Mg, fcc Pt and diamond Si.", "Our list of phases has no other structure of this formula, so none was compared."], "values": {"formation_energy_eV_per_atom": -0.827, "energy_above_hull_meV_per_atom": 0, "cohesive_energy_eV_per_atom": 5.39, "band_gap_eV": 0.0, "states_at_fermi_level_per_eV_per_atom": 0.14, "unenhanced_sommerfeld_coefficient_mJ_per_K2_per_mol_of_atoms": 0.32, "density_g_per_cm3": 14.86, "volume_Å3_per_atom": 14.69, "magnetic_order": "none", "formation_energy_with_spin_orbit_eV_per_atom": -0.789, "band_gap_with_spin_orbit_eV": 0.0, "states_at_fermi_level_with_spin_orbit_per_eV_per_atom": 0.15, "dimensions_of_bonding": 3, "is_polar": false, "nearest_neighbours_Å": {"Pt–Si": 2.51, "Mg–Pt": 2.66}, "neighbours": {"Mg": "10 Pt at 2.66 to 2.85 Å and 2 Si at 3.09 Å [distorted cuboctahedron]", "Pt1": "4 Mg at 2.70 Å, 2 Si at 2.74 Å and 6 Pt (2 at 2.83 and 4 at 2.86 Å) [cuboctahedron]", "Pt2": "2 Si at 2.51 Å, 4 Mg (2 at 2.71, 1 at 2.73 and 1 at 2.85 Å) and 7 Pt (2 at 2.83, 2 at 2.86 and 3 at 2.98 Å)", "Pt3": "1 Si at 2.54 Å, 4 Mg (2 at 2.66 and 2 at 2.73 Å) and 7 Pt (2 at 2.76, 3 at 2.83 and 2 at 2.98 Å)", "Si": "8 Pt (4 at 2.51, 2 at 2.54 and 2 at 2.74 Å) and 4 Mg at 3.09 Å [distorted cuboctahedron]"}, "shortest_distances_of_other_pairs_Å": {"Mg–Mg": 3.57}, "lowest_mixture_of_other_formulas": [{"formula": "MgPt7Si2", "space_group": "I4/mmm", "share_of_atoms": 0.625, "formation_energy_eV_per_atom": -0.736, "structure_is_from": "Alexandria"}, {"formula": "MgPt", "space_group": "P4/mmm", "share_of_atoms": 0.375, "formation_energy_eV_per_atom": -0.912, "structure_is_by_analogy": true}], "energy_above_that_mixture_meV_per_atom": -25}, "structure": {"cell": {"a": 5.483, "b": 10.651, "c": 4.026}, "sites": [["Mg", "4g", 0.1746, 0.1427, 0], ["Pt", "2b", 0, 0, 0.5], ["Pt", "4g", 0.1873, 0.3985, 0], ["Pt", "4h", 0.0638, 0.736, 0.5], ["Si", "2d", 0, 0.5, 0.5]], "relaxed_in": "r²SCAN", "before_relaxation": {"source": "a calculated one from the Alexandria database", "space_group": "Pbam", "cell": {"a": 5.518, "b": 10.719, "c": 4.072}, "sites": [["Mg", "4g", 0.174, 0.143, 0], ["Pt", "2b", 0, 0, 0.5], ["Pt", "4g", 0.1868, 0.3989, 0], ["Pt", "4h", 0.0642, 0.7358, 0.5], ["Si", "2d", 0, 0.5, 0.5]]}}, "notes_on_the_results": {"notes": ["The relaxed crystal is itself among the listed phases, one from Alexandria.", "No lower state came from starting with parallel spins.", "Its electrons could fill whole bands, but these overlap the next by at least 0.90 eV."]}, "run_times": {"relaxation_and_ground_state": ["The learned potential PET-MAD, first guess at the structure, which DFT may not use (16 atoms): 13 s on 4 vCPUs (AMD EPYC).", "Our DFT code, r²SCAN single point, 2 runs (16 atoms): 20 s (140 k-points, light settings) and 32 s (48 k-points, spin-polarised) on 4 vCPUs (Intel Xeon).", "Our DFT code, r²SCAN single point, 3 runs (16 atoms): from 15 s (140 k-points, spin-polarised, light settings) to 19 s (378 k-points) on 16 vCPUs (Intel Xeon), summing to 49 s.", "Our DFT code, r²SCAN relaxation (16 atoms, 180 k-points, 5 steps): 17 s on 16 vCPUs (Intel Xeon).", "Our DFT code, r²SCAN single point with band energies (16 atoms, 192 k-points, bands at 183 k-points): 38 s on 16 vCPUs (Intel Xeon).", "Our DFT code, r²SCAN single point with density of states (16 atoms, 108 k-points, 864-point k-mesh for the density of states): 24 s on 16 vCPUs (Intel Xeon).", "Our DFT code, r²SCAN+SOC single point with density of states (16 atoms, 108 k-points, 864-point k-mesh for the density of states): 80 s on 16 vCPUs (Intel Xeon).", "Together these used 60 vCPU-minutes."]}}